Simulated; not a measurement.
{"formula": "CuOsF6", "space_group": "P-1", "property": "magnetic ground state among collinear orders", "method": {"name": "r²SCAN+U (U = 3 eV on Cu)", "program": "dft", "known_error": "It can choose the wrong order, or give one to a crystal that really has none, and on three antiferromagnets of divalent Cu in our tests, r²SCAN with a U made the strongest coupling 1.3 to 1.9 times the measured one. Its competing phases and elements may have used any of our builds. Put on one zero, their energies agreed within 0.13 meV per atom in nine of ten, but about one magnetic run in fifty ended in another state."}, "notes": ["The moments are spins alone, and a site's is that within a sphere whose radius is about 0.4 of its atom's shortest bond. That holds only a third to three quarters of a 4d or 5d ion's spin.", "A label such as F3 counts that element's sites, in the structure's order.", "The values with spin–orbit coupling rest on a further run, with no atom moved and the spins started along c. All the others leave it out.", "The magnetic orders were compared without spin–orbit coupling, which is strong on Os, and can change which is lowest.", "With a U, an order of the d orbitals can distort a crystal far more than it really does."], "caution": "Some of these results are doubtful; see the notes after them.", "values": {"magnetic_order": "antiferromagnetic", "kind_of_order_is_decided_in_this_method": false, "net_moment_μB_per_formula_unit": 0.0, "site_moments_μB": {"Cu": [0.65, -0.65], "Os": [1.05, -1.05], "F3": [0.12, -0.12], "F1": [0.08, -0.08]}, "with_spin_orbit": {"sizes_of_spin_moments_μB": {"Cu": 0.66, "Os": 0.99}}, "without_it_on_the_same_k_points": {"sizes_of_spin_moments_μB": {"Cu": 0.65, "Os": 1.05}}, "list_of_orders": [{"order": "parallel spins", "energy_meV_per_magnetic_atom": 0}, {"order": "the ground state's order (spins opposed in none of the Cu–Os pairs at 3.63 Å, all at 3.65 Å, none at 3.88 Å and all of the Cu–Cu pairs at 5.10 Å)", "energy_meV_per_magnetic_atom": 0.9}, {"order": "spins opposed in none of the Cu–Os pairs at 3.63 Å, none at 3.65 Å, all at 3.88 Å and all of the Cu–Cu pairs at 5.10 Å", "energy_meV_per_magnetic_atom": 1.9}, {"order": "spins opposed in all of the Cu–Os pairs at 3.63 Å, none at 3.65 Å, none at 3.88 Å and none of the Cu–Cu pairs at 5.10 Å", "energy_meV_per_magnetic_atom": 21}, {"order": "Cu opposed to Os (spins opposed in all of the Cu–Os pairs at 3.63 Å, all at 3.65 Å, all at 3.88 Å and none of the Cu–Cu pairs at 5.10 Å)", "energy_meV_per_magnetic_atom": 49}]}, "structure": {"cell": {"a": 4.915, "b": 4.983, "c": 5.343, "alpha": 115.26, "beta": 90.26, "gamma": 118.19}, "sites": [["Cu", "1a", 0, 0, 0], ["Os", "1f", 0.5, 0, 0.5], ["F", "2i", 0.108, 0.8662, 0.2606], ["F", "2i", 0.2568, 0.8535, 0.7542], ["F", "2i", 0.4198, 0.5454, 0.2665]], "relaxed_in": "r²SCAN+U (U = 3 eV on Cu)", "starting_structure": "a calculated one, made by putting other elements into a structure from the Materials Project or the Crystallography Open Database and relaxing it with the learned potential PET-OMat"}, "ground_state": {"method": "r²SCAN+U", "program": "dft", "energy_above_hull_meV_per_atom": 24}, "notes_on_the_results": {"notes": ["By their coarse meshes of k-points, the list's energies can be several meV off.", "The crystal's relaxation began in space group R-3 with 8 atoms in the primitive cell, and didn't keep that symmetry.", "The magnetic order is undecided, since the lowest states are too close to rank with confidence. One of them has a net moment of 3.0 μB per formula unit, and the values are for another. Spins are parallel out to 3.62 Å, and opposed in all of the Cu–Os pairs at 3.64 Å and in none at 3.88 Å. The spins form alternating (1 0 −1) layers, 3.6 Å apart.", "This is the lowest state found from 15 collinear starts. The list's distances and energies, per Cu or Os atom, are from rougher runs with fewer k-points, on the structure relaxed from parallel spins. With the two compared states relaxed and with the full k-points, this state lies 0.5 meV per Cu or Os atom below parallel spins. The gap depends on the order: in r²SCAN+U and on the same k-points, another state, with a net moment of 3.0 μB per formula unit, has no gap. The list leaves out further states, from +2.4 up. In the list, the states at 0 and +1.9 are metals.", "The electrons with a U may settle in several states, and this is the lowest that a search found in this cell. The orbitals with a U have less symmetry than the starting structure, and the atoms were free to follow.", "The crystal has moments on Os, which has no U, and in our tests on such compounds the gap in r²SCAN+U was typically a third of HSE06's."]}}